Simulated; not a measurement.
{"formula": "Zr2Sb", "space_group": "I4/mmm", "property": "electron–phonon coupling and superconductivity", "method": {"name": "Harmonic phonons and their coupling to the electrons by linear response in r²SCAN, without spin–orbit coupling, and then the isotropic Eliashberg equations, with an assumed μ* of 0.13, the conventional value (arXiv:cond-mat/9604124), which we take at the phonons' root mean square energy", "program": "dft", "known_error": "In our tests on 39 superconductors it gave 0.3 to 5.5 times the measured transition temperature, and typically 1.3 times, on 20 its λ was typically 1.5 times the value inferred from experiment, and a few metals that hardly superconduct, or don't, got transitions of up to 12 K."}, "notes": ["The mesh of phonons stands for a supercell 12 Å wide. The electrons' smearing of 0.4 eV, with which the phonons were calculated, can hide a weak charge-density wave. For the sums over the Fermi surface, the phonons and their coupling were interpolated onto a much denser mesh.", "Our own script gets the gap at 0 K, which is Δ and not 2Δ, from the isotropic transition by Mitrović's fit, the coherence length from that gap, and the penetration depth from λ and the plasma energy, as means over directions for a crystal without defects."], "caution": "Some of these results are doubtful; see the notes after them.", "structure": {"cell": {"a": 4.134, "c": 15.928}, "sites": [["Zr", "4c", 0, 0.5, 0], ["Zr", "4e", 0, 0, 0.1769], ["Sb", "4e", 0, 0, 0.3614]], "relaxed_in": "r²SCAN", "starting_structure": "a calculated one from the Materials Project"}, "values": {"electron_phonon_coupling_lambda": 0.42, "lambda_by_the_element_that_moves": {"Zr": 0.28, "Sb": 0.14}, "three_lowest_branches_share_of_lambda_percent": 36, "most_strongly_coupled_share_of_the_zone_that_gives_half_of_lambda_percent": 34, "superconducting_temperature_K": 0.3, "superconducting_temperature_at_other_mu_star_K": {"0.10": 0.68, "0.16": 0.11}, "superconducting_temperature_anisotropic_K": 0.61, "superconducting_temperature_by_mcmillans_formula_K": 0.38, "superconducting_temperature_by_allen_and_dynes_formula_K": 0.38, "superconducting_gap_meV": 0.046, "london_penetration_depth_nm": 64, "coherence_length_nm": 1400, "sommerfeld_coefficient_with_phonon_enhancement_mJ_per_K2_per_mol_of_formula_units": 5.9, "states_of_both_spins_at_fermi_level_per_eV_per_atom": 0.59, "plasma_energy_eV": 3.7, "root_mean_square_fermi_speed_1e6_m_per_s": 0.45, "coupling_weighted_logarithmic_mean_phonon_energy_meV": 13, "coupling_weighted_root_mean_square_phonon_energy_meV": 17, "lambda_times_mean_square_phonon_energy_meV2": 120, "phonon_energy_below_which_half_of_lambda_lies_meV": 15, "highest_phonon_energy_meV": 32}, "ground_state": {"method": "r²SCAN", "program": "dft", "energy_above_hull_meV_per_atom": 0, "magnetic_order": "none"}, "notes_on_the_results": {"notes": ["The density of states is averaged over much less than 0.1 eV, and a mean over that range differs from it.", "The anisotropic transition temperature is from equations that let the gap vary over the Fermi surface, and follow the density of states away from the Fermi level. At a quarter of that temperature, the middle 90% of the states at the Fermi level have gaps of 0.030 to 0.118 meV, a spread of 163% of their mean. With a transition under 1 K, that spread is unsure, and isn't among the values.", "With an eighth of the points on the mesh for the Fermi surface, λ comes out 14% higher, and the transition 0.4 K higher. That is usually mostly the coarser mesh's own error, and no error bar. The full mesh's density of states is within 3% of the converged one. There were 3 runs, in which the phonons' mesh, the k-points and the Fermi surface's mesh stood for supercells of the following widths. At 12, 36 and 95 Å, the Fermi surface wasn't well resolved, and λ was 0.48. At 12, 36 and 142 Å, the Fermi surface wasn't well resolved, and λ was 0.43. The run at 12, 36 and 190 Å gave this result. The phonons' own mesh wasn't refined. The phonons were calculated directly at none of the wavevectors that would double the primitive cell, so an instability there could be missed."]}, "run_times": {"this_property": ["r²SCAN single point, 2 runs (6 atoms): 7 s (64 k-points) and 15 s (800 k-points) on 4 vCPUs (AMD EPYC).", "r²SCAN relaxation (6 atoms, 400 k-points, 3 steps): 20 s on 4 vCPUs (AMD EPYC).", "r²SCAN DFPT electron–phonon coupling with its ground state, Boltzmann resistivity and Eliashberg equations (6 atoms, 243 k-points, 9-point q-mesh, 4,608-point fine k- and q-mesh): 42 min on 16 vCPUs (AMD EPYC).", "r²SCAN DFPT electron–phonon coupling with its ground state, Boltzmann resistivity and Eliashberg equations, 2 runs (6 atoms, 243 k-points, 9-point q-mesh): 18 min (15,552-point fine k- and q-mesh) and 53 min (36,864-point fine k- and q-mesh) on 60 vCPUs.", "Together these used 82 vCPU-hours.", "Of these, the runs added for the Boltzmann equation for a metal (methods run: r²SCAN, r²SCAN DFPT) used 29 vCPU-hours.", "Of these, the runs added for Eliashberg theory (methods run: r²SCAN DFPT) used 53 vCPU-hours.", "A calculation may also rest on runs that weren't added for it."]}}